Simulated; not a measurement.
{"formula": "K3HoV2O8", "space_group": "P-3m1", "property": "phonon spectrum", "method": {"name": "harmonic phonons by finite displacements in r²SCAN", "program": "Our DFT code for the forces and phonopy 4.13 for the interpolation, with our own scripts for the force constants and sums", "known_error": "In our tests of r²SCAN, 11 of 136 crystals with a measured structure had an imaginary mode, and in 7 crystals whose lowest mode was at 20i to 73i cm⁻¹, VASP's lay within 9 cm⁻¹ of it."}, "notes": ["The force constants are from frozen waves at 4 distinct wavevectors, on a superlattice that is at least 11 Å across.", "The LO–TO splitting is from Born charges and ε∞ found by perturbation theory in our DFT code with r²SCAN.", "The optical frequencies at Γ are without the shift of the longitudinal modes.", "The zone's boundary is listed only where a wave doubles the cell.", "The dispersion's lines are in the reciprocal axes of the conventional cell, and run from Γ up to the wave that doubles the primitive cell. A point with * is interpolated, which is least sure for the lowest branches, and can make a real mode imaginary. At ζ = 0 the longitudinal modes have their shift for that direction.", "A negative frequency is an imaginary one.", "Our tests of these vibrations against measurement had no crystal with a partly filled 4f shell in the core.", "The remaining notes are on the crystal's structure and ground state.", "Ho is calculated as trivalent, with its 4f electrons held in the core, so their moment and levels are left out. Its PAW file is pslibrary's, regenerated with an added f projector that was set by agreement with VASP.", "The gap in r²SCAN is usually too narrow, but the 4f levels that are left out, above all Pr's and Tb's, can really lie inside a wide gap, and make the real one narrower still."], "caution": "Some of these results are doubtful; see the notes after them.", "values": {"has_imaginary_modes": true, "most_imaginary_frequency_cm-1": -50, "most_imaginary_at": "A", "highest_frequency_cm-1": 1011, "optical_frequencies_at_gamma_cm-1": [29, 29, 36, 36, 81, 101, 101, 119, 124, 126, 126, 129, 131, 131, 148, 165, 165, 173, 173, 218, 224, 310, 310, 337, 337, 369, 379, 379, 379, 390, 390, 760, 760, 770, 770, 840, 910, 952, 966], "highest_longitudinal_frequency_at_gamma_cm-1": 1011, "frequencies_at_zone_boundary_cm-1": {"A": [-50, -50, 32, 32, 66, 66, 73, 81, 117, 117, 123, 123, 124, 128, 133, 133, 143, 143, 146, 159, 183, 183, 221, 242, 306, 306, 339, 339, 372, 377, 382, 382, 387, 387, 761, 761, 769, 769, 888, 908, 968, 1011], "M": [-8, 33, 41, 65, 77, 94, 97, 109, 110, 113, 120, 125, 131, 136, 143, 146, 152, 161, 181, 184, 186, 192, 195, 218, 294, 315, 320, 322, 360, 373, 378, 382, 383, 415, 763, 773, 782, 859, 863, 936, 949, 952], "L": [-6, 52, 53, 65, 73, 90, 92, 111, 117, 120, 121, 131, 134, 141, 150, 157, 161, 173, 175, 175, 179, 190, 192, 202, 295, 314, 320, 335, 352, 358, 369, 380, 391, 412, 763, 773, 787, 847, 862, 923, 959, 964]}, "dispersion_cm-1": {"(ζ, 0, 0)": {"ζ = 0": [0, 0, 0, 29, 36, 36, 40, 81, 101, 103, 119, 124, 126, 126, 129, 131, 140, 148, 165, 165, 173, 218, 224, 232, 310, 321, 337, 337, 369, 379, 379, 380, 390, 390, 760, 770, 770, 840, 902, 910, 952, 966], "ζ = 1/4*": [26, 28, 44, 52, 54, 80, 81, 90, 114, 115, 122, 126, 126, 128, 130, 132, 144, 153, 159, 173, 183, 196, 213, 235, 303, 318, 328, 332, 364, 376, 379, 385, 385, 400, 762, 771, 776, 847, 879, 928, 950, 959], "ζ = 1/2": [-8, 33, 41, 65, 77, 94, 97, 109, 110, 113, 120, 125, 131, 136, 143, 146, 152, 161, 181, 184, 186, 192, 195, 218, 294, 315, 320, 322, 360, 373, 378, 382, 383, 415, 763, 773, 782, 859, 863, 936, 949, 952]}, "(ζ, ζ, 0)": {"ζ = 0": [0, 0, 0, 29, 36, 36, 40, 81, 101, 103, 119, 124, 126, 126, 129, 131, 140, 148, 165, 165, 173, 218, 224, 232, 310, 321, 337, 337, 369, 379, 379, 380, 390, 390, 760, 770, 770, 840, 902, 910, 952, 966], "ζ = 1/3*": [-21, 37, 37, 84, 84, 103, 109, 109, 115, 117, 117, 125, 126, 141, 141, 154, 163, 163, 171, 178, 178, 180, 210, 210, 299, 315, 315, 326, 360, 362, 362, 392, 392, 415, 771, 771, 781, 861, 861, 933, 949, 949], "ζ = 1/2": [-8, 33, 41, 65, 77, 94, 97, 109, 110, 113, 120, 125, 131, 136, 143, 146, 152, 161, 181, 184, 186, 192, 195, 218, 294, 315, 320, 322, 360, 373, 378, 382, 383, 415, 763, 773, 782, 859, 863, 936, 949, 952]}, "(0, 0, ζ)": {"ζ = 0": [0, 0, 0, 29, 29, 36, 36, 81, 101, 101, 124, 126, 126, 128, 129, 131, 131, 153, 165, 165, 173, 173, 218, 270, 310, 310, 337, 337, 378, 379, 379, 379, 390, 390, 760, 760, 770, 770, 887, 910, 966, 1011], "ζ = 1/4*": [-39, -39, 22, 22, 49, 61, 61, 81, 106, 106, 124, 126, 126, 130, 132, 132, 138, 153, 153, 155, 180, 180, 217, 259, 308, 308, 338, 338, 375, 378, 380, 380, 389, 389, 760, 760, 769, 769, 887, 909, 967, 1011], "ζ = 1/2": [-50, -50, 32, 32, 66, 66, 73, 81, 117, 117, 123, 123, 124, 128, 133, 133, 143, 143, 146, 159, 183, 183, 221, 242, 306, 306, 339, 339, 372, 377, 382, 382, 387, 387, 761, 761, 769, 769, 888, 908, 968, 1011]}}, "density_of_states": {"bin_width_cm-1": 100, "percent_of_modes": [16, 36, 5, 21, 2, 0, 0, 7, 5, 7, 0], "percent_imaginary": 1.0}, "mean_frequency_cm-1": null, "zero_point_energy_meV_per_atom": null, "vibrational_entropy_J_per_K_mol_atoms": null, "isochoric_heat_capacity_J_per_K_mol_atoms": null}, "structure": {"cell": {"a": 5.902, "c": 7.51}, "sites": [["K", "1a", 0, 0, 0], ["K", "2d", "1/3", "2/3", 0.3182], ["Ho", "1b", 0, 0, 0.5], ["V", "2d", "1/3", "2/3", 0.7599], ["O", "2d", "1/3", "2/3", 0.9789], ["O", "6i", 0.1746, 0.8254, 0.6779]], "relaxed_in": "r²SCAN", "starting_structure": "a calculated one from the Open Quantum Materials Database"}, "ground_state": {"method": "r²SCAN", "program": "our DFT code", "energy_above_hull_meV_per_atom": 0, "magnetic_order_without_4f_moments": "none"}, "notes_on_the_results": {"notes": ["There are imaginary modes at 3 of the 4 wavevectors that were calculated. The lowest calculated mode is 50i cm⁻¹ at A. It has 65% of its kinetic energy on O and 31% on K. K moves furthest. So the crystal would distort at 0 K, unless zero-point motion prevents it. Heat can make such a structure stable, which harmonic phonons can't show.", "The sums over the modes don't count as values, since they need every mode to be real. With every imaginary mode, which is 1.0% of all, taken as a real one of the same size, the sums over the zone give a mean frequency of 319 cm⁻¹, a zero-point energy of 59.4 meV per atom, and at 298 K an entropy of 27.6 and a heat capacity of 19.8 J/(K·mol of atoms). The lowest gap in the spectrum runs from 270 to 294 cm⁻¹."]}, "run_times": {"this_property": ["Our DFT code, r²SCAN single point, 15 runs (14 atoms, 4×4×4 k-mesh): 13 to 26 s each on 4 vCPUs (AMD EPYC), summing to 5.5 min.", "Our DFT code, r²SCAN single point, 34 runs (28 atoms, 32 k-points): 12 to 44 s each on 16 vCPUs (AMD EPYC), summing to 12 min.", "Our DFT code, r²SCAN DFPT permittivity and Born charges with their ground state (14 atoms, 48 k-points): 42 s on 16 vCPUs (AMD EPYC).", "phonopy, phonon spectrum and thermal properties from given force constants (14 atoms): 7 s on 4 vCPUs (Intel Xeon).", "phonopy, phonon density of states from given force constants (14 atoms): 3 s on 4 vCPUs (Intel Xeon).", "phonopy, phonon dispersion from given force constants (14 atoms): 1 s on 4 vCPUs (Intel Xeon).", "Together these used 3.6 vCPU-hours."]}}